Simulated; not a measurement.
{"formula": "CrSb2", "space_group": "Pnnm", "property": "a calculation that gave no result", "of": "relaxed structure and ground state", "method": {"name": "r²SCAN-L", "program": "VASP 6.6.1", "in_general": "The crystal is relaxed with density functional theory in VASP, a plane-wave PAW code, using r²SCAN-L, a meta-GGA functional that takes the density's Laplacian in place of the orbitals' kinetic energy, with spin. DFT starts from a learned potential's guess (PET-MAD or PET-OMat) where that lies near the starting structure, and from the starting structure too where the guess goes far. A few collinear magnetic orders are tried wherever a moment survives, and the relaxation keeps the starting symmetry unless such an order lowers it. All this is at 0 K, for perfectly ordered crystals, without zero-point energy, spin–orbit coupling, a Hubbard U or long-range dispersion forces. VASP gives the energies, forces and stresses, and our own optimiser moves the atoms and the cell, with the stress corrected for the finite cutoff. With moments it converges badly in VASP at these settings. In our tests on 16 small magnets a tenth of its runs failed, and only four crystals had a result after four or more hours on 16 CPUs. Four elements that it doesn't take here converged in it to energies that seem too low by over 0.1 eV per atom, and a compound could do the same."}, "notes": ["Its times may leave out other runs that it had begun."], "structure": {"relaxed_in": null, "starting_structure": "a measured one from the Crystallography Open Database", "before_relaxation": {"space_group": "Pnnm", "cell": {"a": 6.027, "b": 6.874, "c": 3.272}, "sites": [["Cr", "2a", 0, 0, 0], ["Sb", "4g", 0.1764, 0.3638, 0]]}}, "notes_on_the_results": {"notes": ["The electrons did not reach self-consistency."]}, "run_times": {"this_calculation": ["VASP, r²SCAN-L single point, with its SCF unconverged, 2 runs (6 atoms, 32 k-points, spin-polarised, light settings): 49 to 64 min each on 4 vCPUs (AMD EPYC).", "VASP, check of an input that wasn't run, unfinished: 2 s on 4 vCPUs (AMD EPYC).", "Together these used 7.5 vCPU-hours."]}}